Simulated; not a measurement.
{"film": "amorphous Ga–Zn oxide (Ga:Zn = 1:1)", "defect": "one H in an oxygen vacancy", "method": "Plane-wave PAW DFT in VASP 6.6.1, with the potentials In_d, Ga_d_GW, Zn, O and H, at 450 eV, in a periodic amorphous cell of about 72 metal atoms, made self-consistent at the one k-point (¼, ¼, ¼). Each run begins with a rough one in PBEsol, which in a charged cell gives a BRMIX warning, as it starts from neutral atoms. Every run is a single point at a structure that r²SCAN relaxed in our DFT code, in a cell that a learned potential had quenched. A defect's structure is a minimum from a search about one site. It needn't be the lowest there, nor its charge the stable one. The cell has one defect for about 100 O, and a uniform background cancels any charge. Its O are matched to the perfect film's by the least movement, which also names any vacant site, and a distance from the defect is from the nearest of that site and its H. r²SCAN and LAK are meta-GGAs, and HSE06 is a screened hybrid. A quadrupole coupling, as NMR sees it, is C_Q = eQV_zz/h, where V_zz is the largest principal value in size of the electric field gradient at the nucleus, with the atoms at rest and no spin. η is that tensor's asymmetry, from 0 to 1, and near 1 the sign of C_Q means little. Q is 2.85783 for ²H, −25.58 for ¹⁷O, 772 for ¹¹⁵In, 107 for ⁷¹Ga and 122 for ⁶⁷Zn, in mb (Pyykkö, Mol. Phys. 116, 1328, 2018), the last good to 8%. The cores are frozen, so their polarisation is left out. The atoms described are any H, any hydroxyl's O, the nearest metal to any H on metal and, where electrons are trapped, the nearby metal or pair of metals whose spheres gain most s electrons in r²SCAN. Beside an H, those must also match the metals that hold the electrons in our DFT code. If that leaves no O or no metal, the most changed one is added, which is that within 4 Å whose 1s level the defect moves most, up or down. In, Ga and Zn count as bonded to O within 2.65, 2.35 and 2.5 Å, and to H within 2.45, 2.2 and 2.25, and H to O within 1.3.", "film's_making": "The film is modelled by 8 cubic, periodic and stoichiometric cells of 162 atoms, with no surface and no hydrogen of their own. A learned potential cooled each from a melt, at 10 K/ps from 1,900 to 700 K, at no pressure. r²SCAN relaxed the cells to zero pressure, though a cube keeps a shear stress of about 1 GPa, and aged them: it put a vacancy (neutral, and +2) or a proton at each O, or a hydride beside each metal atom, relaxed, undid that and relaxed again, and kept any form that was over 0.04 eV lower with no O–O or metal–metal bond. A wider search can still find lower ones. A sputtered or ALD film isn't made so, and its structure may differ.", "known_errors": "Against PySCF's r²SCAN with all electrons in 11 small molecules, the gradients at In, Ga and Zn were on average 10 to 12% too small with the usual potentials, and 2 to 4% with semicore ones, which free the next s and p shells. With either they were about 4% too small at O, and 3% too large at H. In four cells of amorphous InGaZnO₄, semicore potentials raised In's by 10%, Ga's by 9% and Zn's by 4%. No value here is corrected for that. In five defects' cells with the usual potentials, a cutoff of 600 eV or four k-points moved an element's in r²SCAN by under 1% on average. No larger cell was tried, and no second code has repeated a film.", "lab_check": "Against seven measured couplings of Zn, Ga and O in crystalline oxides and hydroxides, r²SCAN's median miss was 20%, which misses our bar of 15%, LAK's 20% and HSE06's 18%. r²SCAN's were 20 to 26% too small at three Ga, 43% at the one Zn, and up to 17% too large at three O. With semicore potentials, which we tried afterwards, its median miss was 18%. We found none at In or H, or in a film.", "series": "Quadrupole couplings: single H atoms in oxygen vacancies in amorphous Ga–Zn oxide (Ga:Zn = 1:1)", "cell": {"name": "cell 8, site 152", "atoms_with_no_defect": "Ga36 Zn36 O90", "side_Å": 12.65, "film's_density_g/cm³": 5.17}, "charge": "+1", "hydrogen_is": "H on metal", "metals_about_the_vacant_site_in_the_perfect_film": "Ga2Zn", "atoms_within_4_Å_of_the_defect_or_described_below,_by_their_numbers_in_this_cell,_xyz_in_Å": "the vacant site: 0.14 0.22 -1.25; H 161: 0.00 0.00 0.00; Ga 28: -1.23 0.78 -0.66; O 103: -0.71 0.99 -2.46; Zn 66: 1.27 0.78 0.88; Ga 19: 0.71 -0.16 -3.15; O 125: 1.68 -1.49 -2.48; O 77: 1.17 -0.50 2.36; O 148: 2.64 0.97 -0.42; O 119: -2.76 -0.11 -0.65; O 115: -1.49 2.44 0.05; O 82: 1.81 1.34 -3.55; O 80: 1.74 -2.51 0.15; Zn 52: 2.51 2.17 -1.88; O 124: -0.74 -2.73 -2.12; O 99: 1.01 2.71 1.37; Ga 35: 1.21 -2.34 1.87; O 126: 0.83 3.36 -1.67; Zn 63: -2.06 0.19 -3.68; Zn 68: 0.07 2.71 -3.41; Ga 17: 0.96 -3.01 -1.46; O 94: -0.50 -0.73 -4.40; Zn 59: -0.69 -0.83 3.31; Ga 12: 0.02 3.49 0.05; O 139: -2.12 0.45 2.78; O 123: -0.54 -2.60 2.43", "nuclei": [{"nucleus": "²H of atom 161", "is": "an H on metal", "neighbours_(and_how_many_O_each_metal_has)": "Ga at 1.60 Å (3 O), Zn at 1.73 Å (3 O); nearest O at 2.68 and 2.75 Å", "C_Q_MHz": {"r²SCAN": 0.079, "LAK": 0.082, "HSE06": 0.08}, "η": {"r²SCAN": 0.33, "LAK": 0.32, "HSE06": 0.34}}, {"nucleus": "¹⁷O of atom 99", "is": "the most changed O within 4 Å", "neighbours_(and_how_many_O_each_metal_has)": "Ga at 1.83 Å (4 O), Ga at 1.85 Å (4 O), Zn at 2.01 Å (3 O)", "from_the_defect_Å": 3.2, "in_the_perfect_film": "Ga at 1.77 Å (4 O), Ga at 1.78 Å (4 O)", "moved_from_there_Å": 0.6, "in_the_perfect_film_in_r²SCAN": {"C_Q_MHz": -6.27, "η": 0.41}, "C_Q_MHz": {"r²SCAN": 5.9, "LAK": 5.5, "HSE06": 6.09}, "η": {"r²SCAN": 0.53, "LAK": 0.52, "HSE06": 0.56}}, {"nucleus": "⁷¹Ga of atom 28", "is": "the nearest metal to an H on metal", "neighbours": "O at 1.77, 1.82 and 1.88 Å; H at 1.60 Å; nearest metal Zn at 2.93 Å", "from_the_defect_Å": 1.59, "in_the_perfect_film": "O at 1.80, 1.83, 1.84 and 1.84 Å; nearest metal Zn at 2.91 Å", "moved_from_there_Å": 0.57, "in_the_perfect_film_in_r²SCAN": {"C_Q_MHz": -7.7, "η": 0.84}, "C_Q_MHz": {"r²SCAN": -12.9, "LAK": -12.9, "HSE06": -13.6}, "η": {"r²SCAN": 0.94, "LAK": 0.94, "HSE06": 0.91}}], "other_atoms_within_4_Å": {"columns": "the atom (and its neighbours), its distance from the defect in Å, C_Q in MHz in the perfect film in r²SCAN, the same here in r²SCAN, LAK and HSE06, and η here in r²SCAN", "rows": ["O 103 (Ga2Zn2, was GaZn2) 1.67 4.10 1.88 1.85 1.95 0.11", "Zn 66 (3 O and 1 H, was 4 O) 1.73 23.0 -20.4 -20.5 -21.1 0.89", "Ga 19 (4 O) 2.02 9.2 32.3 32.3 33.4 0.60", "O 125 (Ga2Zn) 2.61 4.29 4.86 4.50 5.04 0.90", "O 77 (GaZn3) 2.68 -1.46 2.51 2.39 2.58 0.97", "O 148 (GaZn2) 2.74 5.04 5.42 5.00 5.63 0.16", "O 119 (Ga2Zn) 2.84 3.77 4.16 3.74 4.39 0.80", "O 115 (Ga3) 2.85 5.15 6.14 5.75 6.34 0.22", "O 82 (Ga2Zn2, was Ga2Zn) 3.05 5.12 3.23 3.05 3.39 0.28", "O 80 (Ga2Zn, was Ga2Zn2) 3.06 -1.96 5.24 4.90 5.40 0.42", "Zn 52 (4 O) 3.13 21.5 23.4 23.8 23.8 0.15", "O 124 (Ga2Zn) 3.20 -3.48 -3.20 -2.93 -3.35 0.77", "Ga 35 (4 O) 3.23 21.0 17.4 17.3 18.1 0.46", "O 126 (GaZn3) 3.24 -2.87 -3.97 -3.85 -4.07 0.53", "Zn 63 (4 O) 3.28 24.9 -18.1 -18.3 -18.8 0.60", "Zn 68 (4 O) 3.30 22.1 -29.6 -30.0 -31.2 0.42", "Ga 17 (5 O) 3.34 -21.3 -22.3 -22.5 -23.3 0.47", "O 94 (Ga2Zn2) 3.35 4.67 3.87 3.68 4.00 0.51", "Zn 59 (4 O) 3.49 19.2 -18.5 -18.8 -19.1 0.92", "Ga 12 (4 O) 3.49 -17.3 -13.1 -13.1 -13.8 0.36", "O 139 (Ga2Zn) 3.52 5.38 4.95 4.72 5.04 0.75", "O 123 (Ga2Zn) 3.60 4.76 4.73 4.35 4.96 0.59"]}, "run_times": ["r²SCAN ground state, with core levels and field gradients, in VASP, 2 runs (162 atoms): 403 to 551 s each on 16 vCPUs (AMD EPYC, Intel Xeon).", "LAK ground state, with core levels and field gradients, in VASP (162 atoms): 430 s on 16 vCPUs (Intel Xeon).", "HSE06 ground state, with core levels and field gradients, in VASP (162 atoms): 3,226 s on 16 vCPUs (AMD EPYC)."]}